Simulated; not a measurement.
{"formula": "Ag3Au4Ge", "space_group": "I4/mmm", "property": "electric field gradients and quadrupole couplings", "method": {"name": "r²SCAN", "program": "dft", "known_error": "These runs use's own PAW data, which differ from the ground state's."}, "notes": ["The gradients are for atoms at rest. Vzz is the tensor's principal value of largest size. A coupling is the size of eQVzz/h, for the isotope's tabulated quadrupole moment Q (Stone, IAEA, INDC(NDS)-0833, 2021). A site's number counts its element's sites in the structure's order.", "Spin–orbit coupling is left out, which can move the gradients at and beside Au. In our tests it moved some heavy elements' by next to nothing, and Bi's in Bi₂Se₃ by over half."], "caution": "Some of these results are doubtful; see the notes after them.", "values": {"sites": {"Ag1": {"Vzz_1e21_V_per_m2": -4.08, "asymmetry": 0.01}, "Ag2": {"Vzz_1e21_V_per_m2": -0.68, "asymmetry": 0.06}, "Au": {"Vzz_1e21_V_per_m2": -6.16, "asymmetry": 0.93, "Vzz_axis": "at right angles to c", "isotope": "197Au", "quadrupole_coupling_size_MHz": 81.4, "highest_NQR_line_MHz": 46.2}, "Ge": {"Vzz_1e21_V_per_m2": 2.64, "asymmetry": 0.07, "isotope": "73Ge", "quadrupole_coupling_size_MHz": 12.5, "highest_NQR_line_MHz": 2.08}}}, "structure": {"cell": {"a": 4.212, "c": 15.759}, "sites": [["Ag", "2a", 0, 0, 0], ["Ag", "4e", 0, 0, 0.2486], ["Au", "8g", 0, 0.5, 0.1239], ["Ge", "2b", 0, 0, 0.5]], "relaxed_in": "r²SCAN", "starting_structure": "a calculated one from the Alexandria database"}, "ground_state": {"method": "r²SCAN", "program": "dft", "energy_above_hull_meV_per_atom": 84, "magnetic_order": "none"}, "notes_on_the_results": {"notes": ["By Löwdin's projections in the DFT code, Au's d orbitals hold 9.75 electrons, and dxy + dx²−y² − (dxz + dyz)/2 − dz² is −0.02, with z along the axis of Vzz. These counts move charge from anions to cations, so they compare only between sites with like neighbours, and to about 0.03 electron. A positive imbalance makes Vzz more positive, but uneven p orbitals, which aren't counted, often outweigh it.", "The gradient at Au is less sure than the known error says. Those of linear gold(I) were 11 to 38% too small, and those of square-planar gold(III) up to 1.9 mm/s off, most of all where the measured one is near zero.", "At Ag1, Ag2 and Ge, a coarser mesh of k-points may change the gradient by up to a quarter, or by 0.04 × 10²¹ V/m² where it is small.", "Where the asymmetry is near 1, Vzz's sign and axis say little.", "The remaining notes are on the crystal's structure and ground state.", "The crystal's relaxation began in space group Immm with 8 atoms in the primitive cell, and ended within 0.03 Å of the higher symmetry of space group I4/mmm."]}, "run_times": {"this_property": ["r²SCAN single point with electric field gradients (8 atoms, 3,087 k-points): 3.6 min on 4 vCPUs (Intel Xeon).", "r²SCAN single point with electric field gradients on a coarser k-mesh as a check (8 atoms, 1,280 k-points): 44 s on 4 vCPUs (Intel Xeon).", "r²SCAN single point (8 atoms, 720 k-points): 70 s on 16 vCPUs (Intel Xeon).", "Together these used 36 vCPU-minutes."]}}